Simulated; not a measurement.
{"material": "amorphous Ge₃₅Ga₁₈Te₂₆Se₂₁", "family": "selector and phase-change alloys", "design": {"base": "Ge", "second": "Te", "second_percent": 26, "third": "Ga", "third_percent": 18, "fourth": "Se", "fourth_percent": 21}, "nominal_atomic_percent": {"Ga": 18.0, "Ge": 35.0, "Se": 21.0, "Te": 26.0}, "method": "One cell of this glass, which learned potentials quenched from the melt and DFT then relaxed. One cell's values scatter about the glass's. The melts were cooled under a load, which was chosen to bring six trial glasses near their measured densities. So fast a quench leaves more disorder than a real glass has, and the composition may really crystallise or unmix. VASP then calculated the cells in r²SCAN+rVV10 at one k-point, without spin. A learned potential proposes how the ions follow a strain or a field, and directions in which it slides are pinned. That can leave one cell's modulus a fifth too high. The moduli are Voigt's averages, an upper bound. Neighbours are counted within 0.4 Å of the sum of their covalent radii but not across four-membered rings, and their means are over the atoms. The mean bond length averages each kind of bond's median. The formation energy is from the elements' crystals and molecules, with no correction. The electrons' responses are plain r²SCAN's. The spectrum is of independent electrons on a finer mesh, with the empty bands raised by HSE06's shift. Tauc's line is fitted where α is 100,000 to 400,000 per cm. The index is at 1550 nm, from that spectrum alone. The index leaves out the defects' absorption, below the Tauc gap or under 0.25 eV in r²SCAN. A nearly gapless cell's index can be a fifth from the others'.", "check_against_measurements": {"summary": "Against measurements on chalcogenide films and glasses, this method's mean error, and its root-mean-square error in a change, were: density 3% low and 4% (32 cases, and 1 with no value); Young's modulus 14% low and 20% (32 cases); index 7% high and 11% (18 cases); dielectric constant κ 4% high and 24% (8 cases, and 2 with no value); Tauc gap 22% low and 29% (27 cases). Over amorphous materials of all sorts, they were 1% high and 2% for 50 bond lengths, and 1% high and 13% for 53 coordination numbers. Between like materials the Tauc gap did no better than predicting no change. There were too few cases to judge dielectric constant κ. No formation energy or thermal conductivity was compared.", "properties": {"density": {"bar": "met", "least_change_taken_as_resolved": "10%"}, "Young's modulus": {"bar": "missed, with an error in a change of 20%, against a bar of 13% and 44% for predicting no change", "least_change_taken_as_resolved": "22%"}, "refractive index": {"bar": "missed, with an error in a change of 11%, against a bar of 3.5% and 22% for predicting no change", "least_change_taken_as_resolved": "13%"}, "mean bond length": {"bar": "missed, with an error in a change of 2.7% among films, against a bar of 2% and 22% for predicting no change", "least_change_taken_as_resolved": "4%"}, "mean coordination number": {"bar": "missed, with an error in a change of 13% (15% among films), against a bar of 10% and 69% for predicting no change", "least_change_taken_as_resolved": "17%"}}, "failed": {"Tauc gap, between like materials": "an error in a change of 29%, against a bar of 9% and 24% for predicting no change"}}, "atoms_in_the_cell": {"Ga": 18, "Ge": 35, "Se": 21, "Te": 26}, "density_g_per_cm3": 5.183, "youngs_modulus_gpa": 40.226, "mean_coordination": 3.16, "mean_bond_length_angstrom": 2.56, "formation_energy_ev_per_atom": -0.15, "refractive_index": 3.699, "tauc_gap_ev": 0.85, "bulk_modulus_gpa": 27.638, "shear_modulus_gpa": 15.995, "hse06_gap_between_levels_at_gamma_ev": 1.021, "failures": ["It gave no response to a field. The electrons didn't reach self-consistency."], "structure_from_the_learned_potential": {"cubic_cell_side_angstrom": 14.115, "positions_angstrom": {"Ga": [[10.862, 6.105, 5.24], [12.356, 13.37, 9.847], [8.567, 10.752, 13.556], [1.092, 13.687, 6.9], [13.648, 3.728, 1.624], [9.537, 3.876, 2.395], [10.245, 13.185, 8.692], [0.013, 6.125, 9.262], [0.807, 9.132, 12.21], [12.153, 1.98, 7.597], [8.178, 0.665, 1.936], [0.773, 9.143, 2.37], [10.746, 1.32, 13.215], [11.794, 0.663, 3.335], [5.776, 3.395, 3.83], [1.896, 5.779, 13.818], [3.238, 7.19, 10.384], [4.672, 7.386, 4.553]], "Ge": [[11.333, 8.896, 13.766], [4.477, 2.475, 9.931], [5.576, 6.555, 10.521], [13.92, 13.188, 0.715], [1.255, 1.28, 5.174], [9.303, 9.548, 7.165], [6.869, 9.123, 7.672], [5.572, 4.23, 11.387], [8.554, 12.002, 4.943], [4.027, 1.5, 13.309], [10.168, 11.073, 11.665], [6.911, 8.458, 11.237], [3.049, 9.265, 9.02], [1.825, 6.95, 1.89], [5.016, 13.368, 5.428], [10.471, 8.232, 8.817], [6.241, 0.572, 12.692], [8.011, 6.235, 13.513], [2.756, 10.395, 6.666], [9.342, 8.831, 10.897], [2.486, 1.712, 2.996], [6.529, 12.385, 13.731], [12.757, 9.011, 9.129], [12.532, 6.831, 3.56], [7.39, 2.616, 11.987], [5.012, 5.466, 6.853], [4.307, 3.129, 7.467], [6.561, 6.657, 8.297], [7.979, 9.997, 3.274], [11.823, 6.904, 1.135], [4.836, 9.931, 2.0], [10.596, 6.037, 7.732], [2.325, 12.454, 1.008], [13.602, 11.308, 9.325], [3.736, 0.302, 1.41]], "Se": [[13.221, 7.727, 11.159], [9.428, 13.798, 0.172], [2.757, 7.83, 12.75], [4.235, 7.408, 2.163], [6.963, 8.706, 13.647], [9.922, 6.835, 12.115], [11.444, 2.434, 1.504], [3.074, 6.694, 6.183], [6.395, 5.58, 4.789], [0.933, 1.844, 1.137], [7.312, 2.955, 1.788], [10.418, 11.584, 6.494], [13.992, 0.81, 8.677], [6.996, 12.59, 6.674], [13.215, 12.927, 3.094], [3.576, 3.83, 3.056], [9.504, 6.146, 1.543], [9.904, 1.267, 7.777], [8.604, 12.064, 9.985], [0.096, 7.841, 7.621], [13.211, 9.039, 4.05]], "Te": [[4.078, 11.063, 13.607], [0.586, 5.288, 3.603], [4.255, 4.174, 13.688], [2.55, 10.966, 3.24], [9.032, 8.107, 4.994], [6.058, 1.819, 5.967], [8.379, 4.814, 8.407], [14.079, 11.35, 6.746], [3.525, 12.913, 7.703], [6.045, 13.2, 2.154], [1.775, 11.023, 10.645], [12.922, 0.525, 12.084], [2.045, 4.915, 10.169], [1.861, 3.265, 6.714], [2.492, 1.24, 11.214], [12.957, 2.387, 5.027], [9.319, 0.398, 4.292], [13.759, 10.239, 0.195], [6.559, 0.798, 10.045], [9.808, 3.369, 11.984], [5.54, 10.298, 9.744], [10.114, 10.473, 1.608], [12.158, 4.368, 9.054], [13.33, 5.217, 13.601], [5.542, 9.717, 5.442], [9.67, 3.828, 4.921]]}}, "structure_relaxed_by_dft": {"cubic_cell_side_angstrom": 14.113, "positions_angstrom": {"Ga": [[10.786, 6.112, 5.376], [12.438, 13.377, 9.906], [8.672, 10.748, 13.606], [1.079, 13.694, 6.813], [13.598, 3.869, 1.617], [9.41, 3.838, 2.464], [10.273, 13.217, 8.849], [0.082, 6.123, 9.095], [0.847, 9.031, 12.228], [12.159, 1.975, 7.661], [8.255, 0.485, 2.056], [0.723, 8.955, 2.193], [10.808, 1.454, 13.38], [11.853, 0.716, 3.39], [5.686, 3.375, 3.773], [1.692, 4.991, 12.786], [3.37, 7.306, 10.495], [4.582, 7.343, 4.431]], "Ge": [[11.17, 9.011, 14.044], [4.585, 2.507, 9.839], [5.673, 6.55, 10.594], [14.107, 13.527, 0.624], [1.188, 1.305, 5.077], [9.289, 9.403, 7.178], [6.866, 9.047, 7.651], [5.696, 4.193, 11.373], [8.587, 11.969, 5.044], [3.812, 1.503, 13.321], [10.302, 11.065, 11.729], [7.03, 8.465, 11.261], [3.169, 9.316, 9.058], [1.633, 6.704, 1.41], [5.023, 13.283, 5.379], [10.481, 8.187, 8.886], [6.073, 0.574, 12.761], [8.059, 6.129, 13.43], [2.754, 10.351, 6.675], [9.444, 8.841, 10.975], [2.451, 1.658, 2.906], [6.58, 12.324, 13.671], [12.79, 8.974, 9.078], [12.428, 6.86, 3.715], [7.409, 2.499, 12.014], [4.941, 5.492, 6.847], [4.266, 3.141, 7.401], [6.55, 6.625, 8.318], [7.883, 10.205, 3.219], [11.486, 6.971, 1.4], [4.739, 9.872, 2.032], [10.618, 5.966, 7.845], [2.501, 12.668, 1.068], [13.661, 11.287, 9.314], [4.144, 0.39, 1.549]], "Se": [[13.339, 7.617, 11.021], [9.473, 13.852, 0.152], [2.69, 7.642, 12.817], [4.103, 7.403, 2.076], [7.034, 8.7, 13.667], [10.055, 6.832, 12.164], [11.412, 2.493, 1.613], [3.025, 6.744, 6.148], [6.323, 5.566, 4.783], [0.96, 2.07, 0.996], [7.281, 2.756, 1.844], [10.369, 11.489, 6.674], [14.033, 0.78, 8.651], [7.024, 12.661, 6.72], [13.434, 13.132, 3.017], [3.493, 3.825, 3.015], [9.169, 6.122, 1.666], [9.902, 1.297, 7.926], [8.638, 12.141, 10.191], [14.065, 7.802, 7.409], [13.191, 9.074, 3.974]], "Te": [[4.106, 11.035, 13.642], [0.49, 5.359, 3.59], [4.387, 4.12, 13.623], [2.428, 10.924, 3.138], [9.029, 8.093, 4.972], [5.982, 1.815, 5.889], [8.361, 4.776, 8.459], [14.055, 11.351, 6.708], [3.5, 12.924, 7.657], [6.445, 12.697, 2.239], [1.814, 11.001, 10.682], [12.888, 0.888, 11.957], [2.309, 5.061, 9.731], [1.814, 3.298, 6.659], [2.521, 1.418, 11.012], [12.882, 2.479, 5.125], [9.435, 0.343, 4.402], [13.699, 10.258, 0.078], [6.555, 0.727, 10.055], [9.718, 3.513, 12.243], [5.65, 10.302, 9.752], [10.1, 10.762, 1.778], [12.211, 4.323, 9.193], [12.94, 5.525, 13.876], [5.499, 9.672, 5.437], [9.587, 3.817, 4.995]]}}, "run_times": ["melt and quench on a learned NEP in LAMMPS, and an anneal on PET-MAD-S 1.6, 6 runs (100 atoms): 764 to 912 s each on 4 vCPUs (Intel Xeon).", "r²SCAN+rVV10 relaxation in VASP, 6 runs (100 atoms): 477 to 1,289 s each on 16 vCPUs (AMD EPYC, Intel Xeon).", "r²SCAN response to a field in VASP, with no result, 2 runs: 3,133 to 3,831 s each on 16 vCPUs (Intel Xeon).", "r²SCAN+rVV10 elastic constants in VASP, 6 runs (100 atoms): 600 to 1,049 s each on 16 vCPUs (AMD EPYC, Intel Xeon).", "HSE06 levels in VASP, 4 runs (100 atoms): 145 to 201 s each on 16 vCPUs (AMD EPYC, Intel Xeon).", "r²SCAN optical spectrum in VASP, 4 runs (100 atoms): 348 to 797 s each on 16 vCPUs (AMD EPYC, Intel Xeon).", "r²SCAN response to a field in VASP, 2 runs (100 atoms): 1,353 to 1,869 s each on 16 vCPUs (AMD EPYC, Intel Xeon).", "r²SCAN+rVV10 force constants in VASP, 2 runs (100 atoms): 410 to 474 s each on 16 vCPUs (AMD EPYC, Intel Xeon)."]}